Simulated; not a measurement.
{"formula": "MgBeS2", "space_group": "I-42d", "property": "second-order optical susceptibility", "method": {"name": "r²SCAN perturbation theory to third order, for the electrons at low frequency with the ions held", "program": "The DFT code, with our own scripts for the figures over directions", "known_error": "In our tests on 17 crystals with gaps over 1.5 eV in r²SCAN, a main entry was typically 15% from the one measured with infrared light and at worst 3 times it, in NaNO₂, and small entries were far rougher."}, "notes": ["The response has local fields but no excitons, and keeps r²SCAN's own gap, which is about 3.7 eV on its k-mesh, though a mesh can miss the band edges.", "d is half of χ⁽²⁾, in Voigt's notation with x, y and z along a, b and c. Symmetry, and Kleinman's at low frequency, gives the entries that aren't listed, and all change sign in the inverted crystal.", "A powder's d is Kurtz and Perry's root mean square over orientations, which ignores phase matching. The largest d is a size, without its sign.", "Miller's ratio is the powder's d over the cube of the mean linear susceptibility.", "The remaining notes are on the crystal's structure and ground state.", "The gap in r²SCAN is typically 20 to 30% too narrow, by our tests."], "values": {"powder_d_pm_per_V": 1.65, "largest_d_with_pump_and_harmonic_polarised_alike_pm_per_V": 2.25, "light_polarised_for_that_d": "at θ = 55° from z and φ = 45° from x", "d_pm_per_V": {"d14": 1.95}, "refractive_indices_for_light_polarised": {"across c": 2.089, "along c": 2.086}, "miller_ratio_pm_per_V": 0.043}, "structure": {"cell": {"a": 5.361, "c": 10.105}, "sites": [["Mg", "4a", 0, 0, 0], ["Be", "4b", 0, 0, 0.5], ["S", "8d", 0.2986, 0.25, 0.125]], "relaxed_in": "r²SCAN", "starting_structure": "a calculated one from the Alexandria database"}, "ground_state": {"method": "r²SCAN", "program": "dft", "energy_above_hull_meV_per_atom": 63, "magnetic_order": "none"}, "run_times": {"this_property": ["r²SCAN DFPT Raman tensors and χ⁽²⁾ with their ground state (8 atoms, 3×3×3 k-mesh, 5×5×5 k-mesh for the density and further k-points of its own for the field's response): 19 s on 16 vCPUs (AMD EPYC)."]}}